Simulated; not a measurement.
{"conductor": "Al (fcc)", "boundary": "Σ5 (310)[001] symmetric tilt boundary", "disorientation_deg": 36.9, "guest": "Ni", "series": ["The resistance that guests add to the Σ5 (310)[001] symmetric tilt boundary of Al (fcc)", "The resistance that Ni adds to conductors' grain boundaries"], "method": "Landauer transmission at zero bias between two semi-infinite perfect crystals, from plane-wave PAW DFT in our DFT code, in r²SCAN, PBEsol and LAK (the meta-GGA of Lebeda, Aschebrock and Kümmel), all on one structure. The junction's potential comes from a slab of 81 atoms, with about 15 Å or more of each crystal, k-points that span 38 Å or more, a Gaussian smearing of 0.1 eV and no search for lower electronic states. Each crystal's potential comes from a bulk run of its own. The plane waves fade out smoothly around 480 eV in r²SCAN, 360 eV in PBEsol and 570 eV in LAK. The conductance per area, G, is averaged over the electrons' energies at 300 K, with the atoms at rest, and is summed over 1,214 inequivalent k-points in r²SCAN, which the program refined. With G₁ and G₂ the perfect crystals' ballistic conductances, the specific resistance is 1/G − (1/G₁ + 1/G₂)/2, a formula that takes the arriving electrons' directions to be randomised. 1 fΩ m² is 10⁻¹⁵ Ω m². Those sizes and methods are of the cell with 3.96 guests per nm². The clean boundary has the same cutoffs, in its own repeat.", "structure_found_by": "The clean boundary is flat, ordered and at 0 K. 11,416 trials on interatomic potentials, ranked by the learned potential PET-MAD, proposed its forms. r²SCAN relaxed the best in a periodic bicrystal, whose boundaries are about 14 Å apart, and this is the lowest that ended soundly, or the simplest that ties with it. It was then set between two perfect crystals at r²SCAN's lattice, which were held at the offset of that bicrystal's grains, and r²SCAN relaxed the 21 Å between them again, in a slab with about 7 Å or more of each. At 0.99 guests per nm², a learned potential proposed the guest's sites, r²SCAN relaxed 6 of them, and the lowest sound one was taken. Each denser cell starts from that site in a smaller repeat, with no new search, so it needn't be the lowest form at its coverage, and whether it would form wasn't calculated. Every cell was relaxed as a bicrystal with guests at one of its two boundaries, whose grains could part and slide, and then between perfect crystals as the clean one was. The guests are an ordered array, and not a random one. The dilute guest had no moment over 0.1 μB, so no cell has spin.", "tests": "On 15 ordered grain boundaries in 11 conductors, 25 Å of each crystal in the slab changed the resistance by at most 0.5%. Relaxing a region about 10 Å thicker around each of those boundaries changed its resistance by at most 2%. As a second code, SIESTA with TBtrans repeated 200 of our smaller ordered boundaries in PBEsol, on the same structures and by the same formula. Of those, 95 had a guest, and 183 were drawn at random. It gave no result on 2 more. Our DFT code's whole resistance differed from SIESTA's by a median 1.3%, and by at most 20%. In seven null tests, in which the guest was the host's own atom in a shaken supercell, the resistance came within 1.5% of the clean boundary's, and our margin for a real change is twice that. Without the refined run, what the guests add in the main method moved by a median 0.2% of the clean boundary's resistance, and by at most 3%, in 51 cells of 19 cases. A null test at copper's coherent twin was then 3.6% off, so without that run the margin is 7% at a boundary that reflects under a tenth.", "lab_check": "We found no usable measurement of what a known amount of an impurity adds to a boundary's resistance. On elemental metals' clean boundaries this method missed its lab check, as in earlier studies, since real polycrystals resisted up to several times as much.", "the_dilute_site": {"about": "In r²SCAN, PBEsol and RPBE, on r²SCAN's structures, scaled to each method's lattice, at a fixed length and at 0 K. A negative energy favours the boundary over the guest's lowest site in the bulk. In 20 tests, twice the area moved such an energy by about 0.04 eV on average (3 to 6% of the mean size), and by 0.2 eV at most. The lab check above isn't of these energies.", "sort": "an added atom", "distance_from_the_boundary's_plane_A": 0.01, "segregation_energy_eV": {"r²SCAN": -0.93, "PBEsol": -0.97, "RPBE": -0.81}}, "by_coverage": [{"guests_per_nm2": 0.99, "guests'_spacing_along_their_rows_and_between_those_A": [10.2, 9.9], "doubts": ["Some of these results are doubtful; see the notes after them."], "results": {"r²SCAN": {"specific_resistance_fOhm_m2": 0.369, "conductance_per_fOhm_m2": 0.939, "perfect_crystal's_ballistic_conductance_per_fOhm_m2": 1.44, "percent_of_channels_reflected": 34.6, "program's_estimate_of_the_k_sum's_error_in_the_conductance_percent": 0.7}, "PBEsol": {"specific_resistance_fOhm_m2": 0.341, "conductance_per_fOhm_m2": 0.9993, "perfect_crystal's_ballistic_conductance_per_fOhm_m2": 1.52, "percent_of_channels_reflected": 34.1, "program's_estimate_of_the_k_sum's_error_in_the_conductance_percent": 0.7}, "LAK": {"specific_resistance_fOhm_m2": 0.375, "conductance_per_fOhm_m2": 0.9218, "perfect_crystal's_ballistic_conductance_per_fOhm_m2": 1.41, "percent_of_channels_reflected": 34.6, "program's_estimate_of_the_k_sum's_error_in_the_conductance_percent": 0.7}}, "clean_boundary's_specific_resistance_fOhm_m2": {"r²SCAN": 0.345, "PBEsol": 0.318, "LAK": 0.35}, "added_resistance_fOhm_m2": {"r²SCAN": 0.023, "PBEsol": 0.023, "LAK": 0.025}, "added_as_percent_of_the_clean": {"r²SCAN": 7, "PBEsol": 7, "LAK": 7}, "agreement": "All 3 methods with a value have it raise the resistance, by 7%.", "in_r²SCAN": {"guest's_neighbours_within_1.25_times_its_shortest_bonds_A": {"Al": [2.38, 2.38, 2.47, 2.48, 2.48, 2.48, 2.48, 2.62, 2.62]}, "widening_over_the_clean_boundary_A": 0.05, "grains'_slide_from_the_start_A": 0.01, "largest_change_in_a_distance_under_3.5_A_from_the_start_A": 0.12, "guest's_Bader_charge_e": "left out, as the program doubted its basins"}, "notes_on_the_results": {"doubts": ["In r²SCAN and PBEsol and LAK this cell or the clean one lacks the second, refined self-consistent run, so their difference is less sure."]}}, {"guests_per_nm2": 3.96, "guests'_spacing_along_their_rows_and_between_those_A": [4.0, 6.3], "doubts": ["Some of these results are doubtful; see the notes after them."], "results": {"r²SCAN": {"specific_resistance_fOhm_m2": 0.442, "conductance_per_fOhm_m2": 0.8789, "perfect_crystal's_ballistic_conductance_per_fOhm_m2": 1.44, "percent_of_channels_reflected": 38.8, "program's_estimate_of_the_k_sum's_error_in_the_conductance_percent": 0.6}, "PBEsol": {"specific_resistance_fOhm_m2": 0.417, "conductance_per_fOhm_m2": 0.9288, "perfect_crystal's_ballistic_conductance_per_fOhm_m2": 1.52, "percent_of_channels_reflected": 38.7, "program's_estimate_of_the_k_sum's_error_in_the_conductance_percent": 0.5}, "LAK": {"specific_resistance_fOhm_m2": 0.448, "conductance_per_fOhm_m2": 0.8646, "perfect_crystal's_ballistic_conductance_per_fOhm_m2": 1.41, "percent_of_channels_reflected": 38.7, "program's_estimate_of_the_k_sum's_error_in_the_conductance_percent": 0.6}}, "clean_boundary's_specific_resistance_fOhm_m2": {"r²SCAN": 0.345, "PBEsol": 0.318, "LAK": 0.35}, "added_resistance_fOhm_m2": {"r²SCAN": 0.096, "PBEsol": 0.099, "LAK": 0.097}, "added_as_percent_of_the_clean": {"r²SCAN": 28, "PBEsol": 31, "LAK": 28}, "agreement": "All 3 methods with a value have it raise the resistance, by 28% to 31%.", "in_r²SCAN": {"guest's_neighbours_within_1.25_times_its_shortest_bonds_A": {"Al": [2.37, 2.37, 2.44, 2.48, 2.48, 2.48, 2.48, 2.7, 2.7]}, "widening_over_the_clean_boundary_A": 0.22, "grains'_slide_from_the_start_A": 0.01, "largest_change_in_a_distance_under_3.5_A_from_the_start_A": 0.11, "guest's_Bader_charge_e": "left out, as the program doubted its basins"}, "notes_on_the_results": {"doubts": ["In r²SCAN and PBEsol and LAK this cell or the clean one lacks the second, refined self-consistent run, so their difference is less sure."]}}], "the_boundary": {"about": "In r²SCAN, for the clean boundary in the periodic bicrystal. A bond joins atoms within 3.41 Å. An atom is disturbed if its neighbours lie, as a root mean square, over a tenth of the shortest bond from their places in either grain.", "lattice_constants_A": [3.995, 3.995, 3.995], "energy_J_m2": 0.631, "excess_volume_A3_per_A2": 0.43, "repeat's_area_A2": 25.2, "the_boundary's_plane_is": "a mirror", "disturbed_atoms_per_nm2": 23.8, "net_bonds_missing_per_nm2": 11.9, "shortest_distances_A": {"bicrystal": {"Al–Al": 2.57}, "bulk": {"Al–Al": 2.82}}}, "structure_at_3.96_guests_per_nm2": {"guest's_place_among_the_atoms_between_counted_from_0": 16, "repeat_in_the_plane_A": [[3.9947, 0.0, 0.0], [0.0, 6.3161, 0.0]], "lower_crystal": {"fills_the_heights_below_A": 3.972, "vectors_A": [[-3.9947, 0.0, 0.0], [0.0, -6.3161, 0.0], [1.9973, -1.8948, 0.6316]], "atoms_A": [["Al", 3.003, 0.934, 6.814]]}, "atoms_between_A": [["Al", 3.003, 2.182, 4.294], ["Al", 1.005, 0.285, 4.919], ["Al", 3.003, 4.699, 5.537], ["Al", 1.005, 2.804, 6.178], ["Al", 3.003, 0.904, 6.798], ["Al", 1.006, 5.319, 7.425], ["Al", 3.003, 3.423, 8.066], ["Al", 1.006, 1.525, 8.686], ["Al", 3.003, 5.933, 9.313], ["Al", 1.006, 4.057, 9.975], ["Al", 3.003, 2.155, 10.572], ["Al", 1.006, 0.245, 11.222], ["Al", 3.003, 4.71, 11.964], ["Al", 1.006, 2.877, 12.449], ["Al", 3.003, 0.859, 13.029], ["Al", 3.003, 3.3, 14.367], ["Ni", 1.006, 1.486, 14.368], ["Al", 1.006, 5.366, 14.38], ["Al", 3.003, 0.863, 15.708], ["Al", 1.006, 2.88, 16.286], ["Al", 3.003, 4.713, 16.77], ["Al", 1.006, 0.248, 17.513], ["Al", 3.003, 2.159, 18.163], ["Al", 1.006, 4.06, 18.76], ["Al", 3.004, 5.937, 19.422], ["Al", 1.006, 1.53, 20.049], ["Al", 3.004, 3.428, 20.669], ["Al", 1.006, 5.324, 21.31], ["Al", 3.004, 0.91, 21.937], ["Al", 1.007, 2.81, 22.557], ["Al", 3.004, 4.705, 23.197], ["Al", 1.007, 0.292, 23.816], ["Al", 3.004, 2.189, 24.44]], "upper_crystal": {"fills_the_heights_above_A": 24.763, "vectors_A": [[3.9947, 0.0, 0.0], [0.0, 6.3161, 0.0], [-1.9973, 1.8948, 0.6316]], "atoms_A": [["Al", 3.004, 0.941, 21.921]]}}, "run_times": ["r²SCAN relaxation between two leads, in our DFT code (54 atoms): 7 s on one H200.", "r²SCAN relaxation of a bicrystal and its third vector, in our DFT code, 2 runs (176 to 177 atoms): 49 to 86 s each on 32 vCPUs (AMD EPYC, Intel Xeon).", "r²SCAN relaxation between two leads, in our DFT code, 2 runs (55 to 217 atoms): 43 to 150 s each on 32 vCPUs (AMD EPYC 9755).", "r²SCAN transmission in our DFT code, 3 runs (80 to 321 atoms): 32 to 406 s each on one H100.", "PBEsol transmission in our DFT code, 2 runs (81 to 321 atoms): 49 to 266 s each on one H100.", "LAK transmission in our DFT code, 3 runs (80 to 321 atoms): 41 to 871 s each on one H100.", "PBEsol transmission in our DFT code (80 atoms): 342 s on 32 vCPUs (Intel Xeon).", "r²SCAN relaxation of a bicrystal and its third vector, in our DFT code, 2 runs (44 to 45 atoms): 27 to 49 s each on 16 vCPUs (Intel Xeon)."]}